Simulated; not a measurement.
{"formula": "ZnGeP", "space_group": "C2/m", "property": "relaxed structure and formation energy", "method": {"name": "r²SCAN", "program": "dft", "known_error": "On compounds other than oxides and halides in our tests, it missed measured formation enthalpies by 0.06 eV per atom and volumes by 1.6% on average. Its competing phases and elements may have used any of our builds. Put on one zero, their energies agreed within 0.13 meV per atom in nine of ten, but about one magnetic run in fifty ended in another state."}, "notes": ["A learned potential took the relaxation's first steps, and DFT finished it. No distortion of lower symmetry was looked for, except any that an order of spins or orbitals brings, so the crystal may be unstable against one.", "The hull is built from a list of measured and predicted phases of these elements, in the same method. Most of those were relaxed by a learned potential and then loosely by DFT, which in a few left the potential's cell as it was.", "The formation energy is relative to hcp Zn, diamond Ge and black P (measured enthalpies usually start from red P or else from white P, which lies higher).", "Our list of phases has no other structure of this formula, so none was compared."], "caution": "Some of these results are doubtful; see the notes after them.", "structure": {"cell": {"a": 11.134, "b": 4.021, "c": 6.111, "beta": 121.22}, "sites": [["Zn", "4i", 0.0619, 0, 0.3746], ["Ge", "4i", 0.2219, 0, 0.8625], ["P", "4i", 0.4134, 0, 0.7978]], "relaxed_in": "r²SCAN", "before_relaxation": {"source": "a calculated one from the Alexandria database", "space_group": "C2/m", "cell": {"a": 11.219, "b": 4.074, "c": 6.173, "beta": 121.05}, "sites": [["Zn", "4i", 0.0631, 0, 0.3744], ["Ge", "4i", 0.2218, 0, 0.8627], ["P", "4i", 0.4142, 0, 0.7992]]}}, "values": {"formation_energy_eV_per_atom": -0.14, "energy_above_hull_meV_per_atom": 72, "cohesive_energy_eV_per_atom": 3.05, "band_gap_eV": 0.08, "gap_is_direct": false, "least_direct_gap_eV": 0.45, "density_g_per_cm3": 4.8, "volume_Å3_per_atom": 19.5, "magnetic_order": "none", "dimensions_of_bonding": 3, "is_polar": false, "nearest_neighbours_Å": {"P–P": 2.21, "Zn–P": 2.35, "Ge–P": 2.36}, "neighbours": {"Zn": "2 P at 2.35 Å, 1 Zn at 2.54 Å and 2 Ge at 2.56 and 2.71 Å", "Ge": "1 P at 2.36 Å, 2 Ge at 2.48 Å and 2 Zn at 2.56 and 2.71 Å", "P": "1 P at 2.21 Å, 2 Zn at 2.35 Å and 1 Ge at 2.36 Å"}, "lowest_mixture_of_other_formulas": [{"formula": "Zn3P2", "space_group": "P4_2/nmc", "share_of_atoms": 0.417, "formation_energy_eV_per_atom": -0.277, "structure_is_from": "the Materials Project"}, {"formula": "ZnGeP2", "space_group": "I-42d", "share_of_atoms": 0.333, "formation_energy_eV_per_atom": -0.29, "structure_is_from": "the Materials Project"}, {"formula": "Ge", "share_of_atoms": 0.25}], "energy_above_that_mixture_meV_per_atom": 72}, "notes_on_the_results": {"notes": ["With a gap as narrow as this crystal's, r²SCAN can put the wrong valley lowest, as it does in Ge.", "No lower state came from starting with parallel spins.", "The band gap is indirect, from a point near k = (0.61, 0, 0.02) to the zone-boundary point k = (0, 0, 0.5). The least direct gap lies at the zone-boundary point k = (0, 0, 0.5). Here k is in the reciprocal axes of the conventional cell.", "In r²SCAN, a gap as narrow as this crystal's is often half the real one, or less."]}, "run_times": {"relaxation_and_ground_state": ["The learned potential PET-MAD, first guess at the structure, which DFT may not use (6 atoms): 10 s on 4 vCPUs (Intel Xeon).", "r²SCAN single point, 5 runs (6 atoms): from 7 s (288 k-points, light settings) to 20 s (768 k-points) on 4 vCPUs (AMD EPYC), summing to 66 s.", "r²SCAN relaxation (6 atoms, 320 k-points, 6 steps): 8 s on 16 vCPUs (AMD EPYC).", "r²SCAN single point with band energies (6 atoms, 384 k-points, bands at 543 k-points): 8 s on 16 vCPUs (AMD EPYC).", "r²SCAN single point with band energies, 2 runs (6 atoms, 384 k-points): 13 s (bands at 22 k-points) and 14 s (bands at 39 k-points) on 4 vCPUs (AMD EPYC).", "Together these used 11 vCPU-minutes."]}}